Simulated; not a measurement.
{"formula": "YAuAl4", "space_group": "Cmcm", "property": "orbital make-up of the electronic states", "method": {"name": "r²SCAN, with Löwdin's projections of the states", "program": "our DFT code", "known_error": "In our tests on 61 crystals, our DFT code and VASP agreed within 0.05 eV on a centre and 1 point on a share nine times in ten, but another choice of orbitals often changes a share by 10 to 60% of itself, and typically moves a centre by 0.1 eV, or by 0.3 for an early metal's d and 0.7 for a metal's p."}, "notes": ["Our DFT code projects the states on free atoms' orbitals, made orthogonal by Löwdin's method, and our own script averages over energy, so counts and shares are approximate.", "A shell's centre is the mean energy of the middle 80% of its filled states, over all its element's atoms, and its marks are the means around their 10% and 90% points. Its count includes its share of the bonds, so a formally empty shell has one too.", "Energies are from the Fermi level, and states are counted down to −12 eV, or −17 for Y 4d and Al 3p. A shell may have gaps between its marks, so its centre is a mean and needn't be a level. Weight in a distant band can pull a mark far out, and the centre too.", "Densities of states are of both spins, and are converged to about 5%, except beside narrow peaks and in dips. Those at the Fermi level are averaged over about 0.1 eV, so beside a steep edge they take in its tail.", "The rest of the states lies in shells that aren't named, such as most elements' outer s, or in no orbital, as between the atoms. Most metals' empty p shells aren't projected on, so their neighbours' counts and shares take in part of that weight.", "The d shell of Y is wide enough to take in part of the neighbours' states, so its weight in the filled states and at the Fermi level can be too high.", "These states are calculated without spin–orbit coupling, which would split Au 5d."], "values": {"filled_shells": {"Y 4d": {"electrons_per_atom": 2.4, "centre_eV": -2.63, "lower_mark_eV": -6.6, "upper_mark_eV": -0.5}, "Au 5d": {"electrons_per_atom": 9.5, "centre_eV": -6.76, "lower_mark_eV": -7.7, "upper_mark_eV": -5.1}, "Al 3p": {"electrons_per_atom": 2.2, "centre_eV": -3.95, "lower_mark_eV": -8.2, "upper_mark_eV": -1.1}}, "states_at_the_fermi_level_per_eV_per_atom": 0.27, "mean_states_per_eV_per_atom_in_ranges_from_the_fermi_level": {"−1.5 to 0 eV": 0.28, "−0.3 to 0 eV": 0.26, "0 to 0.3 eV": 0.26, "0 to 1.5 eV": 0.45}, "shares_at_the_fermi_level_percent": {"Al 3p": 47, "Y 4d": 28, "Au 5d": 4, "the rest": 22}, "states_at_the_fermi_level_per_eV_per_atom_of_its_element": {"Y 4d": 0.45, "Au 5d": 0.063, "Al 3p": 0.19}}, "structure": {"cell": {"a": 4.185, "b": 15.737, "c": 6.826}, "sites": [["Y", "4c", 0, 0.3872, 0.25], ["Au", "4c", 0, 0.7313, 0.25], ["Al", "4a", 0, 0, 0], ["Al", "4c", 0, 0.571, 0.25], ["Al", "8f", 0, 0.1758, 0.0538]], "relaxed_in": "r²SCAN", "starting_structure": "a calculated one from the Alexandria database"}, "ground_state": {"method": "r²SCAN", "program": "our DFT code", "energy_above_hull_meV_per_atom": 72, "magnetic_order": "none"}, "notes_on_the_results": {"notes": ["Within 1.5 eV of the Fermi level the density of states, per eV and atom and averaged over about 0.1 eV, is highest (0.61) at +1.25 eV. Within 1.5 eV of the Fermi level it is lowest (0.23) at −0.30 eV."]}, "run_times": {"this_property": ["Our DFT code, r²SCAN single point with density of states (12 atoms, 405 k-points, 2,560-point k-mesh for the density of states): 29 s on 16 vCPUs (Intel Xeon)."]}}